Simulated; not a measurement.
{"series": "X–H + H′₂ → X–H′ + HH′ (X is the site's own atom), at the dangling bond that H163 leaves in a stack of Si₃N₄ on the polar faces of Al₀.₂₅Ga₀.₇₅N, and in stacks of the same bonding, by the channel's share of Al", "what_changes": "the channel's share of Al", "about": "These values are gathered from the members' own records, and the series may have further members that aren't given here. A pair of members is compared in the methods that have both. The methods disagree on it if two put it in opposite orders, each by more than any stated margin, and it's otherwise too close to tell if one is within that margin. Signs are counted likewise. A percentage is null where the mean size is within the margin. Agreement between methods doesn't show that they're right.", "quantities": [{"quantity": "the barrier from the start, in eV", "methods_and_checks": ["Plane-wave PAW DFT, with waves that fade out about a cutoff of 510 eV and end at 561, the one k-point (¼, ¼, ¼) and 0.01 eV of Gaussian smearing. A learned potential proposed each route, and r²SCAN and HSE06 each relaxed its ends and its elastic band, unless a member's note says otherwise. The other hybrids are single points on HSE06's path, and the other functionals on r²SCAN's. Each member has its own lowest route, so the partner atoms can differ, as well as what the series changes. A route has a start and an end. Each is this route's own local minimum, with the reactants or the products side by side, and their lowest form can lie well under it. Against 10 measured activation energies of H₂'s reaction with dangling bonds and of the H's loss, with zero-point terms, HSE06 was 0.35 eV off on average (16% of their size). That missed our marks, but beat predicting no change between like cases. The others' mean misses were: HISS 0.36 eV (17%), r²SCAN 0.39 eV (18%). At the Si and Ge of a channel, its barriers counted from H₂ in the gas were on average 0.33 eV too low (21%), and its energies to free an H atom 0.48 eV too high (18%). Some of the measured barriers count from H₂ dissolved in the oxide, which could move that first error by 0.1 eV (6%) either way. Those are all in Si, SiGe, SiC or SiO₂, and no other material's, passivant's or step's energy was checked."], "members": [{"member": "0%: a dangling bond on N, backed by three Ga, with GaN", "note": "In HSE06 the path passes a well of at least 0.21 eV, so it is more than one step, and only one of its tops was climbed.", "HSE06": 2.15, "HISS": 2.31, "r²SCAN": 2.13, "r²SCAN+rVV10": 2.14, "RPBE": 2.1}, {"member": "25%: a dangling bond on N, backed by two Ga and one Al, with Al₀.₂₅Ga₀.₇₅N", "HSE06": 2.09, "HISS": 2.26, "r²SCAN": 2.08, "r²SCAN+rVV10": 2.09, "RPBE": 2.05}], "agreement": {"margin": 0.05, "all methods": {"on_each_member's_sign": {"agree": 2, "disagree": 0}, "on_each_pair's_order": {"agree": 0, "disagree": 0, "too_close_to_tell": 1}}, "HISS against HSE06": {"on_each_member's_sign": {"agree": 2, "disagree": 0}, "on_each_pair's_order": {"agree": 0, "disagree": 0, "too_close_to_tell": 1}, "mean_difference": 0.165, "mean_absolute_difference_as_percent_of_the_mean_size": 7.8, "mean_absolute_difference_in_changes_between_members_as_percent_of_their_mean_size": 16.7}, "r²SCAN against HSE06": {"on_each_member's_sign": {"agree": 2, "disagree": 0}, "on_each_pair's_order": {"agree": 0, "disagree": 0, "too_close_to_tell": 1}, "mean_difference": -0.015, "mean_absolute_difference_as_percent_of_the_mean_size": 0.7, "mean_absolute_difference_in_changes_between_members_as_percent_of_their_mean_size": 16.7}, "r²SCAN+rVV10 against HSE06": {"on_each_member's_sign": {"agree": 2, "disagree": 0}, "on_each_pair's_order": {"agree": 0, "disagree": 0, "too_close_to_tell": 1}, "mean_difference": -0.005, "mean_absolute_difference_as_percent_of_the_mean_size": 0.2, "mean_absolute_difference_in_changes_between_members_as_percent_of_their_mean_size": 16.7}, "RPBE against HSE06": {"on_each_member's_sign": {"agree": 2, "disagree": 0}, "on_each_pair's_order": {"agree": 0, "disagree": 0, "too_close_to_tell": 1}, "mean_difference": -0.045, "mean_absolute_difference_as_percent_of_the_mean_size": 2.1, "mean_absolute_difference_in_changes_between_members_as_percent_of_their_mean_size": 16.7}}}, {"quantity": "the reverse barrier, in eV", "methods_and_checks": ["Plane-wave PAW DFT, with waves that fade out about a cutoff of 510 eV and end at 561, the one k-point (¼, ¼, ¼) and 0.01 eV of Gaussian smearing. A learned potential proposed each route, and r²SCAN and HSE06 each relaxed its ends and its elastic band, unless a member's note says otherwise. The other hybrids are single points on HSE06's path, and the other functionals on r²SCAN's. Each member has its own lowest route, so the partner atoms can differ, as well as what the series changes. A route has a start and an end. Each is this route's own local minimum, with the reactants or the products side by side, and their lowest form can lie well under it. Against 10 measured activation energies of H₂'s reaction with dangling bonds and of the H's loss, with zero-point terms, HSE06 was 0.35 eV off on average (16% of their size). That missed our marks, but beat predicting no change between like cases. The others' mean misses were: HISS 0.36 eV (17%), r²SCAN 0.39 eV (18%). At the Si and Ge of a channel, its barriers counted from H₂ in the gas were on average 0.33 eV too low (21%), and its energies to free an H atom 0.48 eV too high (18%). Some of the measured barriers count from H₂ dissolved in the oxide, which could move that first error by 0.1 eV (6%) either way. Those are all in Si, SiGe, SiC or SiO₂, and no other material's, passivant's or step's energy was checked."], "members": [{"member": "0%: a dangling bond on N, backed by three Ga, with GaN", "note": "In HSE06 the path passes a well of at least 0.21 eV, so it is more than one step, and only one of its tops was climbed.", "HSE06": 1.47, "HISS": 1.64, "r²SCAN": 1.42, "r²SCAN+rVV10": 1.42, "RPBE": 1.38}, {"member": "25%: a dangling bond on N, backed by two Ga and one Al, with Al₀.₂₅Ga₀.₇₅N", "HSE06": 2.09, "HISS": 2.26, "r²SCAN": 2.08, "r²SCAN+rVV10": 2.09, "RPBE": 2.05}], "agreement": {"margin": 0.05, "all methods": {"on_each_member's_sign": {"agree": 2, "disagree": 0}, "on_each_pair's_order": {"agree": 1, "disagree": 0}}, "HISS against HSE06": {"on_each_member's_sign": {"agree": 2, "disagree": 0}, "on_each_pair's_order": {"agree": 1, "disagree": 0}, "mean_difference": 0.17, "mean_absolute_difference_as_percent_of_the_mean_size": 9.6, "mean_absolute_difference_in_changes_between_members_as_percent_of_their_mean_size": 0.0}, "r²SCAN against HSE06": {"on_each_member's_sign": {"agree": 2, "disagree": 0}, "on_each_pair's_order": {"agree": 1, "disagree": 0}, "mean_difference": -0.03, "mean_absolute_difference_as_percent_of_the_mean_size": 1.7, "mean_absolute_difference_in_changes_between_members_as_percent_of_their_mean_size": 6.5}, "r²SCAN+rVV10 against HSE06": {"on_each_member's_sign": {"agree": 2, "disagree": 0}, "on_each_pair's_order": {"agree": 1, "disagree": 0}, "mean_difference": -0.025, "mean_absolute_difference_as_percent_of_the_mean_size": 1.4, "mean_absolute_difference_in_changes_between_members_as_percent_of_their_mean_size": 8.1}, "RPBE against HSE06": {"on_each_member's_sign": {"agree": 2, "disagree": 0}, "on_each_pair's_order": {"agree": 1, "disagree": 0}, "mean_difference": -0.065, "mean_absolute_difference_as_percent_of_the_mean_size": 3.7, "mean_absolute_difference_in_changes_between_members_as_percent_of_their_mean_size": 8.1}}}, {"quantity": "the reaction energy, in eV", "methods_and_checks": ["Plane-wave PAW DFT, with waves that fade out about a cutoff of 510 eV and end at 561, the one k-point (¼, ¼, ¼) and 0.01 eV of Gaussian smearing. A learned potential proposed each route, and r²SCAN and HSE06 each relaxed its ends and its elastic band, unless a member's note says otherwise. The other hybrids are single points on HSE06's path, and the other functionals on r²SCAN's. Each member has its own lowest route, so the partner atoms can differ, as well as what the series changes. A route has a start and an end. Each is this route's own local minimum, with the reactants or the products side by side, and their lowest form can lie well under it. Against 10 measured activation energies of H₂'s reaction with dangling bonds and of the H's loss, with zero-point terms, HSE06 was 0.35 eV off on average (16% of their size). That missed our marks, but beat predicting no change between like cases. The others' mean misses were: HISS 0.36 eV (17%), r²SCAN 0.39 eV (18%). At the Si and Ge of a channel, its barriers counted from H₂ in the gas were on average 0.33 eV too low (21%), and its energies to free an H atom 0.48 eV too high (18%). Some of the measured barriers count from H₂ dissolved in the oxide, which could move that first error by 0.1 eV (6%) either way. Those are all in Si, SiGe, SiC or SiO₂, and no other material's, passivant's or step's energy was checked."], "members": [{"member": "0%: a dangling bond on N, backed by three Ga, with GaN", "note": "In HSE06 the path passes a well of at least 0.21 eV, so it is more than one step, and only one of its tops was climbed.", "HSE06": 0.68, "HISS": 0.67, "r²SCAN": 0.71, "r²SCAN+rVV10": 0.72, "RPBE": 0.72}, {"member": "25%: a dangling bond on N, backed by two Ga and one Al, with Al₀.₂₅Ga₀.₇₅N", "HSE06": 0.0, "HISS": 0.0, "r²SCAN": 0.0, "r²SCAN+rVV10": 0.0, "RPBE": 0.0}], "agreement": {"margin": 0.05, "all methods": {"on_each_member's_sign": {"agree": 1, "disagree": 0, "too_close_to_tell": 1}, "on_each_pair's_order": {"agree": 1, "disagree": 0}}, "HISS against HSE06": {"on_each_member's_sign": {"agree": 1, "disagree": 0, "too_close_to_tell": 1}, "on_each_pair's_order": {"agree": 1, "disagree": 0}, "mean_difference": -0.005, "mean_absolute_difference_as_percent_of_the_mean_size": 1.5, "mean_absolute_difference_in_changes_between_members_as_percent_of_their_mean_size": 1.5}, "r²SCAN against HSE06": {"on_each_member's_sign": {"agree": 1, "disagree": 0, "too_close_to_tell": 1}, "on_each_pair's_order": {"agree": 1, "disagree": 0}, "mean_difference": 0.015, "mean_absolute_difference_as_percent_of_the_mean_size": 4.4, "mean_absolute_difference_in_changes_between_members_as_percent_of_their_mean_size": 4.4}, "r²SCAN+rVV10 against HSE06": {"on_each_member's_sign": {"agree": 1, "disagree": 0, "too_close_to_tell": 1}, "on_each_pair's_order": {"agree": 1, "disagree": 0}, "mean_difference": 0.02, "mean_absolute_difference_as_percent_of_the_mean_size": 5.9, "mean_absolute_difference_in_changes_between_members_as_percent_of_their_mean_size": 5.9}, "RPBE against HSE06": {"on_each_member's_sign": {"agree": 1, "disagree": 0, "too_close_to_tell": 1}, "on_each_pair's_order": {"agree": 1, "disagree": 0}, "mean_difference": 0.02, "mean_absolute_difference_as_percent_of_the_mean_size": 5.9, "mean_absolute_difference_in_changes_between_members_as_percent_of_their_mean_size": 5.9}}}, {"quantity": "the top's height over the separated reactants, with the site neutral, any molecule in the gas and any carrier at the band edge of the material that each member names, in eV", "methods_and_checks": ["Plane-wave PAW DFT, with waves that fade out about a cutoff of 510 eV and end at 561, the one k-point (¼, ¼, ¼) and 0.01 eV of Gaussian smearing. A learned potential proposed each route, and r²SCAN and HSE06 each relaxed its ends and its elastic band, unless a member's note says otherwise. The other hybrids are single points on HSE06's path, and the other functionals on r²SCAN's. Each member has its own lowest route, so the partner atoms can differ, as well as what the series changes. A route has a start and an end. Each is this route's own local minimum, with the reactants or the products side by side, and their lowest form can lie well under it. Against 10 measured activation energies of H₂'s reaction with dangling bonds and of the H's loss, with zero-point terms, HSE06 was 0.35 eV off on average (16% of their size). That missed our marks, but beat predicting no change between like cases. The others' mean misses were: HISS 0.36 eV (17%), r²SCAN 0.39 eV (18%). At the Si and Ge of a channel, its barriers counted from H₂ in the gas were on average 0.33 eV too low (21%), and its energies to free an H atom 0.48 eV too high (18%). Some of the measured barriers count from H₂ dissolved in the oxide, which could move that first error by 0.1 eV (6%) either way. Those are all in Si, SiGe, SiC or SiO₂, and no other material's, passivant's or step's energy was checked."], "members": [{"member": "0%: a dangling bond on N, backed by three Ga, with GaN", "note": "In HSE06 the path passes a well of at least 0.21 eV, so it is more than one step, and only one of its tops was climbed.", "HSE06": 2.35, "HISS": 2.45, "r²SCAN": 2.26, "r²SCAN+rVV10": 2.15, "RPBE": 2.61}, {"member": "25%: a dangling bond on N, backed by two Ga and one Al, with Al₀.₂₅Ga₀.₇₅N", "HSE06": 2.31, "HISS": 2.4, "r²SCAN": 2.22, "r²SCAN+rVV10": 2.1, "RPBE": 2.56}], "agreement": {"margin": 0.05, "all methods": {"on_each_member's_sign": {"agree": 2, "disagree": 0}, "on_each_pair's_order": {"agree": 0, "disagree": 0, "too_close_to_tell": 1}}, "HISS against HSE06": {"on_each_member's_sign": {"agree": 2, "disagree": 0}, "on_each_pair's_order": {"agree": 0, "disagree": 0, "too_close_to_tell": 1}, "mean_difference": 0.095, "mean_absolute_difference_as_percent_of_the_mean_size": 4.1, "mean_absolute_difference_in_changes_between_members_as_percent_of_their_mean_size": null}, "r²SCAN against HSE06": {"on_each_member's_sign": {"agree": 2, "disagree": 0}, "on_each_pair's_order": {"agree": 0, "disagree": 0, "too_close_to_tell": 1}, "mean_difference": -0.09, "mean_absolute_difference_as_percent_of_the_mean_size": 3.9, "mean_absolute_difference_in_changes_between_members_as_percent_of_their_mean_size": null}, "r²SCAN+rVV10 against HSE06": {"on_each_member's_sign": {"agree": 2, "disagree": 0}, "on_each_pair's_order": {"agree": 0, "disagree": 0, "too_close_to_tell": 1}, "mean_difference": -0.205, "mean_absolute_difference_as_percent_of_the_mean_size": 8.8, "mean_absolute_difference_in_changes_between_members_as_percent_of_their_mean_size": null}, "RPBE against HSE06": {"on_each_member's_sign": {"agree": 2, "disagree": 0}, "on_each_pair's_order": {"agree": 0, "disagree": 0, "too_close_to_tell": 1}, "mean_difference": 0.255, "mean_absolute_difference_as_percent_of_the_mean_size": 10.9, "mean_absolute_difference_in_changes_between_members_as_percent_of_their_mean_size": null}}}]}